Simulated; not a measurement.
{"reaction": "InCl3(AsH3) → InCl3 + AsH3", "what": "Loss of AsH3 from (arsine)trichloroindium as a neutral molecule, in the gas", "ligands": {"AsH3": "arsine"}, "about": "Each species is calculated as one uncharged molecule in vacuum, in its lowest form found, whatever its form in a real solid, liquid or vapour. Molecules are chosen to fill series, and some have never been made.", "series": ["Loss of AsH3 from MCl3(AsH3) as a neutral molecule, in the gas", "Loss of L from InCl3L as a neutral molecule, in the gas", "Loss of AsH3 from In(AsH3)Z3 as a neutral molecule, in the gas"], "method": {"program": "The DFT code, in Gaussian basis sets, with all electrons and scalar relativity (X2C).", "structures": "Shapes, conformers and spins were searched with the learned potential OrbMol-v2. The lowest few of each spin were then relaxed in PBE0-D3(BJ), which also gave the harmonic vibrations. That used x2c-TZVPPall on C and H, and the energies' basis on other atoms.", "energies": "Single points on those structures, each with a search for lower electronic states, in x2c-TZVPPall (quadruple zeta from K on) with added diffuse functions, and with no counterpoise correction. Open shells are unrestricted, and so is a singlet where that lowers it. Each species has the spin that is lowest in ωB97M-V, which is the main method. ωB97M(2) is a double hybrid.", "CCSD(T)": "On restricted Hartree–Fock orbitals, in x2c-TZVPPall, plus MP2's change on going to x2c-QZVPPall with added diffuse functions. Hf to Hg instead have cc-pwCVTZ-PP and cc-pwCVQZ-PP, with core potentials. The valence is correlated, with any shells just under it, and the rest is frozen. It isn't extrapolated to a complete basis.", "thermal_terms": "An ideal gas at 1 bar, of rigid rotors with PBE0-D3(BJ)'s unscaled harmonic vibrations. The entropy of modes under about 100 cm⁻¹ is damped by Grimme's formula. Only one conformer counts, so entropies and free energies of floppy molecules are rough. All the methods share these terms, and the spin–orbit shift.", "charges_and_bond_orders": "Intrinsic charges and spin populations come from the DFT code's own form of intrinsic atomic orbitals, and bond orders are Wiberg–Mayer indices in similar orbitals.", "spin_orbit_coupling": "Its shift is that of self-consistent two-component PBE0, in a triple-zeta basis with spin–orbit core potentials on heavy atoms. A light degenerate radical has its first-order lowering instead, and a free F, Cl or Br atom has its hydride's shift plus that lowering (an atom's from the DFT code's built-in PBE atom)."}, "check_against_measurements": "On 25 measured binding enthalpies of neutral ligands (mostly CO on transition metals, and amines and ethers on group 13), ωB97M-V is off by a mean of 13 kJ/mol (12%), and misses the marks that were set beforehand. Its changes between like molecules are 52% off, and 23 of the 27 clear ones have the right sign. The other methods' mean errors are PBE0-D3(BJ) 14% (a miss), r²SCAN-D4 17% (a miss), ωB97M(2) 27% (a miss), CCSD(T) 9.9% on 18. CCSD(T)'s leaves out 2 cases with a free Cu atom or opposed spins, withheld by a rule made after this check showed that such values can be far off.", "check_of_the_search": "Of 139 random reactions that were searched again, with 2.5 times the effort and other random starts, 0 of 263 species and 2 of 32 saddles came out over 4 kJ/mol lower. The largest fall in a barrier was 41 kJ/mol (13%). The reaction enthalpies moved by a mean of 0.1 kJ/mol (0.04%). That leaves out 1 whose repeat hadn't ended.", "products_less_reactants": {"enthalpy_at_298_K_kJ_per_mol": {"ωB97M-V": 54.1, "PBE0-D3(BJ)": 58.6, "r²SCAN-D4": 55.7, "ωB97M(2)": 58.1, "CCSD(T)": 54.3}, "agreement": "The 5 values agree on its sign. They span 4 kJ/mol, or 8% of ωB97M-V's.", "its_parts_kJ_per_mol": {"ωB97M-V electronic energy": 61.1, "spin–orbit shift": -0.1, "PBE0-D3(BJ) zero-point energy": -5.9, "heating to 298 K": -1.0}, "PBE0-D3(BJ)_entropy_at_298_K_J_per_mol_K": 131, "ωB97M-V_Gibbs_energy_at_1_bar_kJ_per_mol": {"298 K": 15, "500 K": -14, "700 K": -43}, "D3(BJ)_dispersion's_part_of_PBE0's_value_kJ_per_mol": 11.2}, "the_broken_bond_in_PBE0-D3(BJ)": {"ligand": "AsH3", "distances_Å": {"In–As": 2.798}, "bond_order": 0.47, "relaxed_force_constant_N_per_m": 48, "ligand's_intrinsic_charge_e": 0.31, "ligand's_Bader_charge_e": 0.19, "electronic_energy_to_part_the_unrelaxed_fragments_kJ_per_mol": 86, "their_relaxation_afterwards_kJ_per_mol": {"the rest": -12, "the ligand": -8}}, "ceilings_on_the_rate": {"method": "A rough ceiling, as no path was searched: the equilibrium constant, times the rate at which the two products would rejoin if every collision of hard spheres 5 Å across did so, and at most kT/h. A barrier to rejoining, a change of spin or the need to line up makes the real rate lower, perhaps by powers of ten. It's the forward rate alone, in the high-pressure limit, so a small molecule at a reactor's pressure can be far slower, and a surface far faster. The rates aren't checked against measurements, and an error of 10 kJ/mol changes one 8-fold at 300 °C. The methods share their entropies, whose error can be tenfold too, and isn't in the spread.", "200 °C": {"log10_of_the_rate_per_s": {"ωB97M-V": 10.8, "PBE0-D3(BJ)": 10.3, "r²SCAN-D4": 10.6, "ωB97M(2)": 10.4, "CCSD(T)": 10.8}, "spread_across_methods_in_powers_of_ten": 0.5, "in_ωB97M-V": {"set_by": "the products' parting", "ΔH_kJ_per_mol": 51, "log10_of_the_prefactor_of_exp(−ΔH/RT)_per_s": 16.5}}, "300 °C": {"log10_of_the_rate_per_s": {"ωB97M-V": 11.9, "PBE0-D3(BJ)": 11.5, "r²SCAN-D4": 11.7, "ωB97M(2)": 11.5, "CCSD(T)": 11.9}, "spread_across_methods_in_powers_of_ten": 0.4, "in_ωB97M-V": {"set_by": "the products' parting", "ΔH_kJ_per_mol": 50, "log10_of_the_prefactor_of_exp(−ΔH/RT)_per_s": 16.4}}, "400 °C": {"log10_of_the_rate_per_s": {"ωB97M-V": 12.6, "PBE0-D3(BJ)": 12.3, "r²SCAN-D4": 12.5, "ωB97M(2)": 12.3, "CCSD(T)": 12.6}, "spread_across_methods_in_powers_of_ten": 0.3, "in_ωB97M-V": {"set_by": "the products' parting", "ΔH_kJ_per_mol": 48, "log10_of_the_prefactor_of_exp(−ΔH/RT)_per_s": 16.4}}}, "species": [{"species": "InCl3(AsH3)", "name": "(arsine)trichloroindium", "formula": "H3AsCl3In", "spin": "singlet", "starts_relaxed": {"by the learned potential": 32, "by DFT, until clearly higher": 5}, "in_PBE0-D3(BJ)": {"bonds_to_the_centre": [{"ligand": "Cl", "count": 3, "distances_Å": {"In–Cl": 2.325}, "bond_order": 0.84, "relaxed_force_constant_N_per_m": 199, "ligand's_intrinsic_charge_e": -0.39}, {"ligand": "AsH3", "count": 1, "distances_Å": {"In–As": 2.798}, "bond_order": 0.47, "relaxed_force_constant_N_per_m": 48, "ligand's_intrinsic_charge_e": 0.31}], "angles_degrees": {"As–In–Cl": [98], "Cl–In–Cl": [118]}, "centre's_charge_e": {"intrinsic": 0.87, "Bader": 1.58}, "dipole_moment_D": 5.43, "highest_filled_level_eV": -8.81, "orbital_gap_eV": 6.71, "zero_point_energy_kJ_per_mol": 71.7, "entropy_at_298_K_J_per_mol_K": 428, "strongest_harmonic_infrared_bands_[cm⁻¹,km/mol]": [[134, 23], [374, 133], [882, 105], [2280, 47], [2307, 37]], "atoms_Å": "In 0.000 0.000 0.000; Cl 1.635 -1.036 -1.288; Cl -1.731 1.097 -1.099; Cl -0.416 -0.842 2.127; As 1.463 2.263 0.753; H 1.982 3.173 -0.321; H 2.732 2.083 1.531; H 0.807 3.293 1.625"}}, {"species": "InCl3", "name": "indium trichloride", "formula": "Cl3In", "spin": "singlet", "starts_relaxed": {"by the learned potential": 16, "by DFT, until clearly higher": 3}, "in_PBE0-D3(BJ)": {"bonds_to_the_centre": [{"ligand": "Cl", "count": 3, "distances_Å": {"In–Cl": 2.294}, "bond_order": 0.93, "relaxed_force_constant_N_per_m": 232, "ligand's_intrinsic_charge_e": -0.34}], "angles_degrees": {"Cl–In–Cl": [120]}, "centre's_charge_e": {"intrinsic": 1.03, "Bader": 1.63}, "dipole_moment_D": 0.0, "highest_filled_level_eV": -9.47, "orbital_gap_eV": 6.54, "zero_point_energy_kJ_per_mol": 8.5, "entropy_at_298_K_J_per_mol_K": 336, "strongest_harmonic_infrared_bands_[cm⁻¹,km/mol]": [[100, 13], [396, 140]], "atoms_Å": "In 0.000 0.000 0.000; Cl 0.502 -2.234 0.143; Cl -2.055 0.668 -0.773; Cl 1.552 1.567 0.632"}}, {"species": "AsH3", "name": "arsine", "formula": "H3As", "smiles": "[AsH3]", "spin": "singlet"}], "run_times": ["search over shapes, conformers and spins, with the learned potential OrbMol-v2, 3 runs (4 to 8 atoms): 11 to 37 s each on 4 vCPUs (AMD EPYC).", "PBE0-D3(BJ) relaxations and vibrations, in the DFT code, 3 runs (4 to 8 atoms): 25 to 869 s each on 4 vCPUs (AMD EPYC).", "single points in four functionals, with PBE0's charges and bond orders, in the DFT code, 3 runs (4 to 8 atoms): 11 to 110 s each on 4 vCPUs (AMD EPYC).", "PBE0 single points without and with spin–orbit coupling, in the DFT code, 3 runs (4 to 8 atoms): 3 to 16 s each on 4 vCPUs (AMD EPYC).", "CCSD(T) in a triple-zeta basis, and MP2 in a quadruple-zeta one, in the DFT code (8 atoms): 58 s on 16 vCPUs (AMD EPYC).", "CCSD(T) in a triple-zeta basis, and MP2 in a quadruple-zeta one, in the DFT code (4 atoms): 11 s on 8 vCPUs (AMD EPYC).", "CCSD(T) in a triple-zeta basis, and MP2 in a quadruple-zeta one, in the DFT code (4 atoms): 5 s on 4 vCPUs (AMD EPYC).", "PBE0-D3(BJ) single points of the two unrelaxed fragments, in the DFT code (4 atoms): 8 s on 4 vCPUs (AMD EPYC)."]}